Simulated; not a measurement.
{"formula": "Se2S", "space_group": "C2", "property": "Pockels effect", "method": {"name": "r²SCAN perturbation theory for χ⁽²⁾, the Raman tensors and the Born charges, and r²SCAN+rVV10 finite displacements for the vibrations at Γ, in a clamped cell at 0 K and at low optical frequency", "program": "The DFT code, with our own scripts for combining those by Veithen, Gonze and Ghosez's formula", "known_error": "In our tests on three crystals whose gaps in r²SCAN are under 1.5 eV, CdSe's r was 0.9 times the measured one, GaAs's 1.4 times, and CuCl's had the wrong sign."}, "notes": ["r is in Voigt's notation, with x, y and z along a, b and c. Symmetry gives the entries that aren't listed, and all change sign in the inverted crystal.", "Each largest value is over all polarisations of the light and directions of the field. The field's sense, which isn't given, is the one that makes r positive, and its parts' signs follow that.", "A field E changes the refractive index n by −n³rE/2.", "The electrons' and the ions' parts are given for the six largest entries only.", "The remaining notes are on the crystal's structure and ground state.", "The gap in r²SCAN+rVV10 is typically 20 to 30% too narrow, by our tests."], "values": {"largest_r_pm_per_V": 14.4, "largest_n3r_pm_per_V": 257, "largest_n3r_over_the_permittivity_along_the_field_pm_per_V": 34.8, "of_the_largest_r": {"light_polarised": "at θ = 86° from z and φ = 38° from x", "field": "at θ = 80° from z and φ = 24° from x", "electrons_part_pm_per_V": 11.4, "ions_part_pm_per_V": 3.05, "clamped_permittivity_along_the_field": 7.89, "vibrations_that_give_most": [{"frequency_cm-1": 189, "part_pm_per_V": 1.5, "kinetic_energy": "72% on S and 28% on Se"}, {"frequency_cm-1": 113, "part_pm_per_V": 0.64, "kinetic_energy": "86% on Se and 14% on S"}, {"frequency_cm-1": 164, "part_pm_per_V": 0.41, "kinetic_energy": "88% on Se and 12% on S"}]}, "of_the_largest_n3r_over_the_permittivity": {"light_polarised": "at θ = 81° from z and φ = 22° from x", "field": "at θ = 87° from z and φ = 56° from x", "refractive_index": 2.659, "r_pm_per_V": 12.9, "electrons_part_pm_per_V": 10.4, "ions_part_pm_per_V": 2.57, "clamped_permittivity_along_the_field": 6.99, "vibrations_that_give_most": [{"frequency_cm-1": 164, "part_pm_per_V": 1.17, "kinetic_energy": "88% on Se and 12% on S"}, {"frequency_cm-1": 189, "part_pm_per_V": 0.66, "kinetic_energy": "72% on S and 28% on Se"}]}, "r_pm_per_V": {"r61": -13.3, "r12": -11.5, "r22": 3.74, "r43": -2.84, "r63": -2.4, "r32": -1.3, "r52": -0.74, "r41": -0.74}, "electrons_parts_pm_per_V": {"r61": -10.9, "r12": -9.45, "r22": 4.66, "r43": -1.6, "r63": -0.83, "r32": -0.89}, "ions_parts_pm_per_V": {"r61": -2.41, "r12": -2.03, "r22": -0.92, "r43": -1.24, "r63": -1.57, "r32": -0.41}, "refractive_indices_for_light_polarised": {"along b": 2.489, "along a": 2.678, "along c": 3.341}}, "structure": {"cell": {"a": 7.288, "b": 4.448, "c": 4.824, "beta": 90.69}, "sites": [["Se", "4c", 0.1148, 0, 0.3256], ["S", "2a", 0, 0.6933, 0]], "relaxed_in": "r²SCAN+rVV10", "starting_structure": "a calculated one from the Alexandria database"}, "ground_state": {"method": "r²SCAN+rVV10", "program": "dft", "energy_above_hull_meV_per_atom": 35, "magnetic_order": "none"}, "notes_on_the_results": {"notes": ["The electrons' response keeps r²SCAN's own gap, which is about 1.7 eV on its k-mesh, though a mesh can miss the band edges. The cell is clamped, as above its acoustic resonances, so the part that a piezoelectric strain adds is left out.", "The product n³r is largest for about the same light and field as r."]}, "run_times": {"this_property": ["r²SCAN DFPT Raman tensors and χ⁽²⁾ with their ground state (3 atoms, 180 k-points, 900-point k-mesh for the density and further k-points of its own for the field's response): 88 s on 16 vCPUs (Intel Xeon).", "r²SCAN+rVV10 finite-difference Γ-point phonons with their ground state (3 atoms, 180 k-points): 21 s on 16 vCPUs (AMD EPYC).", "r²SCAN DFPT permittivity and Born charges with their ground state (3 atoms, 180 k-points, further k-points of its own for the field's response): 40 s on 4 vCPUs (AMD EPYC).", "Together these used 32 vCPU-minutes."]}}